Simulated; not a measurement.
{"formula": "CaAu3Sb2", "space_group": "Immm", "property": "relaxed structure and formation energy", "method": {"name": "r²SCAN", "program": "dft", "known_error": "On compounds other than oxides and halides in our tests, it missed measured formation enthalpies by 0.06 eV per atom and volumes by 1.6% on average. Its competing phases and elements may have used any of our builds. Put on one zero, their energies agreed within 0.13 meV per atom in nine of ten, but about one magnetic run in fifty ended in another state."}, "notes": ["A learned potential took the relaxation's first steps, and DFT finished it. No distortion of lower symmetry was looked for, except any that an order of spins or orbitals brings, so the crystal may be unstable against one.", "The values with spin–orbit coupling rest on a further run, with no atom moved. All the others leave it out.", "The hull is built from a list of measured and predicted phases of these elements, in the same method. Most of those were relaxed by a learned potential and then loosely by DFT, which in a few left the potential's cell as it was.", "In our tests the cohesive energies of 22 transition metals missed by 0.4 eV per atom on average, and a compound carries its elements' errors in proportion.", "The states at the Fermi level are averaged over about 0.1 eV.", "A label such as Au1 counts that element's sites, in the structure's order.", "The formation energy is relative to fcc Ca, fcc Au and rhombohedral Sb.", "Our list of phases has no other structure of this formula, so none was compared."], "values": {"formation_energy_eV_per_atom": -0.403, "energy_above_hull_meV_per_atom": 75, "cohesive_energy_eV_per_atom": 3.31, "band_gap_eV": 0.0, "states_at_fermi_level_per_eV_per_atom": 0.28, "unenhanced_sommerfeld_coefficient_mJ_per_K2_per_mol_of_atoms": 0.65, "density_g_per_cm3": 10.52, "volume_Å3_per_atom": 23.01, "magnetic_order": "none", "formation_energy_with_spin_orbit_eV_per_atom": -0.397, "band_gap_with_spin_orbit_eV": 0.0, "states_at_fermi_level_with_spin_orbit_per_eV_per_atom": 0.28, "dimensions_of_bonding": 3, "is_polar": false, "nearest_neighbours_Å": {"Au–Sb": 2.67, "Ca–Au": 3.01}, "neighbours": {"Ca": "8 Au (2 at 3.01, 2 at 3.08 and 4 at 3.38 Å) and 4 Sb at 3.54 Å [4 more Sb at 3.68 to 3.77 Å]", "Au1": "4 Sb (2 at 2.67 and 2 at 3.01 Å), 1 Au at 2.78 Å and 2 Ca at 3.08 Å", "Au2": "4 Sb (1 at 2.82, 1 at 2.88 and 2 at 3.00 Å), 3 Ca (1 at 3.01 and 2 at 3.38 Å) and 3 Au (2 at 3.11 and 1 at 3.23 Å)", "Sb1": "4 Au (2 at 2.67 and 2 at 2.88 Å), 1 Sb at 2.91 Å and 4 Ca at 3.54 Å", "Sb2": "8 Au (2 at 2.82, 4 at 3.00 and 2 at 3.01 Å) [distorted cube]"}, "lowest_mixture_of_other_formulas": [{"formula": "CaAuSb", "space_group": "P6_3mc", "share_of_atoms": 0.364, "formation_energy_eV_per_atom": -0.924, "structure_is_from": "OQMD"}, {"formula": "CaAu6", "space_group": "C2/c", "share_of_atoms": 0.318, "formation_energy_eV_per_atom": -0.388, "structure_is_from": "OQMD"}, {"formula": "AuSb2", "space_group": "Pa-3", "share_of_atoms": 0.318, "formation_energy_eV_per_atom": -0.059, "structure_is_from": "the Materials Project"}], "energy_above_that_mixture_meV_per_atom": 75}, "structure": {"cell": {"a": 5.051, "b": 7.429, "c": 14.718}, "sites": [["Ca", "4i", 0, 0, 0.1367], ["Au", "4g", 0, 0.3131, 0], ["Au", "8l", 0, 0.2173, 0.3095], ["Sb", "4h", 0, 0.3038, 0.5], ["Sb", "4j", 0.5, 0, 0.3182]], "relaxed_in": "r²SCAN", "before_relaxation": {"source": "a calculated one from the Alexandria database", "space_group": "Immm", "cell": {"a": 5.093, "b": 7.519, "c": 14.823}, "sites": [["Ca", "4i", 0, 0, 0.1373], ["Au", "4g", 0, 0.3125, 0], ["Au", "8l", 0, 0.2199, 0.3098], ["Sb", "4h", 0, 0.3047, 0.5], ["Sb", "4j", 0.5, 0, 0.3202]]}}, "notes_on_the_results": {"notes": ["No lower state came from starting with parallel spins.", "Its electrons could fill whole bands, but these overlap the next by at least 0.82 eV."]}, "run_times": {"relaxation_and_ground_state": ["The learned potential PET-MAD, first guess at the structure, which DFT may not use (12 atoms): 15 s on 4 vCPUs (AMD EPYC).", "r²SCAN single point, 4 runs (12 atoms): from 10 s (135 k-points, light settings) to 26 s (48 k-points, spin-polarised) on 4 vCPUs, summing to 74 s.", "r²SCAN single point (12 atoms, 320 k-points): 11 s on 16 vCPUs (Intel Xeon).", "r²SCAN relaxation, 2 runs (12 atoms): 10 s (144 k-points, 8 steps) and 11 s (320 k-points, 4 steps) on 16 vCPUs (AMD EPYC).", "r²SCAN single point with band energies, 3 runs (12 atoms, 160 k-points): from 8 s (bands at 48 k-points) to 55 s (bands at 440 k-points) on 16 vCPUs, summing to 75 s.", "r²SCAN single point with band energies (12 atoms, 160 k-points, bands at 27 k-points): 27 s on 4 vCPUs (Intel Xeon).", "r²SCAN single point with density of states (12 atoms, 72 k-points, 576-point k-mesh for the density of states): 17 s on 16 vCPUs (Intel Xeon).", "r²SCAN+SOC single point with density of states (12 atoms, 72 k-points, 576-point k-mesh for the density of states): 36 s on 16 vCPUs (AMD EPYC).", "Together these used 50 vCPU-minutes."]}}